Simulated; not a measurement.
{"formula": "BaCeAuTeSe2", "space_group": "Cmcm", "property": "magnetic ground state among collinear orders", "method": {"name": "r²SCAN+rVV10", "program": "dft", "known_error": "On compounds of Ce, Yb and the actinides in our tests, it told rightly whether a magnet has a net moment or is an antiferromagnet in 29 of 41, and gave moments to 30 of 43 that have no magnetic order. Its competing phases and elements may have used any of our builds. Put on one zero, their energies agreed within 0.13 meV per atom in nine of ten, but about one magnetic run in fifty ended in another state."}, "notes": ["The moments are spins alone, and a site's is that within a sphere whose radius is about 0.4 of its atom's shortest bond.", "The values with spin–orbit coupling rest on a further run, with no atom moved and the spins started along c. All the others leave it out. A small change in Ce's spin doesn't show that the coupling matters little.", "r²SCAN leaves the 4f electron of trivalent Ce at the Fermi level, which can make an insulator a metal. A partly filled 4f shell has several states in r²SCAN, and a calculation can end in one that is up to 0.1 eV per atom above the lowest.", "The moment on Ce is the spin alone, without the orbital moment, which opposes the spin and is usually larger."], "caution": "Some of these results are doubtful; see the notes after them.", "values": {"magnetic_order": "ferromagnetic", "kind_of_order_is_decided_in_this_method": false, "net_moment_μB_per_formula_unit": 1.0, "magnetisation_T": 0.064, "site_moments_μB": {"Ce": 1.02}, "with_spin_orbit": {"sizes_of_spin_moments_μB": {"Ce": 1.01}, "net_spin_moment_μB_per_formula_unit": 0.99}, "without_it_on_the_same_k_points": {"sizes_of_spin_moments_μB": {"Ce": 1.01}, "net_spin_moment_μB_per_formula_unit": 1.0}, "list_of_orders": [{"order": "spins opposed in none of the Ce–Ce pairs at 4.35 Å, all at 5.73 Å and none at 7.63 Å", "energy_meV_per_magnetic_atom": -35}, {"order": "spins opposed in none of the Ce–Ce pairs at 4.35 Å, half at 5.73 Å and none at 7.63 Å", "energy_meV_per_magnetic_atom": -0.7}, {"order": "spins opposed in none of the Ce–Ce pairs at 4.35 Å, all at 5.73 Å and all at 7.63 Å", "energy_meV_per_magnetic_atom": -0.7}, {"order": "spins opposed in all of the Ce–Ce pairs at 4.35 Å, all at 5.73 Å and half at 7.63 Å", "energy_meV_per_magnetic_atom": -0.4}, {"order": "parallel spins", "energy_meV_per_magnetic_atom": 0}]}, "structure": {"cell": {"a": 4.353, "b": 14.618, "c": 11.459}, "sites": [["Ba", "4c", 0, 0.2274, 0.25], ["Ce", "4a", 0, 0, 0], ["Au", "4c", 0, 0.5282, 0.25], ["Te", "4c", 0, 0.9092, 0.25], ["Se", "8f", 0, 0.3662, 0.5639]], "relaxed_in": "r²SCAN+rVV10", "starting_structure": "a calculated one from the Open Quantum Materials Database"}, "ground_state": {"method": "r²SCAN+rVV10", "program": "dft", "energy_above_hull_meV_per_atom": 57}, "notes_on_the_results": {"notes": ["By their coarse meshes of k-points, the list's energies can be several meV off.", "The magnetic order is undecided, since the states that were compared may fill their orbitals differently. The values are for the one that ends lowest.", "This is the lowest state found from ten collinear starts. The list's distances and energies, per Ce, are from rougher runs with fewer k-points, on the structure relaxed from parallel spins. With the two compared states relaxed and with the full k-points, the best other state lies 15.8 meV per Ce higher. The list leaves out further states, from −0.4 up.", "The rougher runs and the final ones disagree by far more than their k-points explain, so they probably reached different fillings of the orbitals. So the differences from parallel spins in the list aren't couplings of the spins, and the order is in doubt.", "Beside the open 4f shell of trivalent Ce, the gap in r²SCAN+rVV10 usually opens at the 4f levels, and one of this size was typically a third of HSE06's in our tests."]}}